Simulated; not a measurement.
{"formula": "Bi3TaO7", "space_group": "P-1", "property": "point defect", "of": {"defect": "O vacancy", "site": ["O", "2i", 0.4743, 0.3807, 0.689]}, "method": {"name": "r²SCAN supercell at one k-point, searched from several starting structures in PBEsol, corrected for its size, and set against HSE06's band edges", "program": "VASP 6.6.1, with our DFT code for the band edges and the permittivity, and pydefect 0.10.1 for the correction", "known_error": "Seven anion vacancies' levels were 0.6 eV from measured ones on average; formation energies were 0.5 eV off for Schottky and Frenkel pairs, nearly all in halides, and a like calculation of neutral oxygen vacancies was 0.8 eV off."}, "notes": ["Charges from +2 to −2 were calculated, in a supercell of 66 atoms whose images lie 10.0 Å apart. There, at one mean-value k-point, away from Γ, VASP relaxed 15 defect structures with PBEsol, and then, with r²SCAN, the best at each charge that the defect held. A relaxation stops, often at its first step in the second functional, once it is predicted to gain under 4 meV more in the first or 8 meV in the second, and that gain is counted. One that runs out of steps may have up to 50 meV left. The size correction (after Kumagai and Oba) uses a static permittivity of 40 to 120 by axis. Of two sites it is on the one that is lowest at a charge of +2, by 0.22 eV in PBEsol. Its other charges were started only there, and on another site its levels may differ. Of the seven sites that O has, only three were calculated.", "The remaining notes are on the crystal's structure and ground state.", "With spin–orbit coupling a gap in r²SCAN is usually too narrow, so it needn't be nearer the real one than the gap without."], "caution": "Some of these results are doubtful; see the notes after them.", "structure": {"cell": {"a": 6.668, "b": 6.979, "c": 7.626, "alpha": 73.2, "beta": 88.99, "gamma": 75.71}, "sites": [["Bi", "2i", 0.2596, 0.4903, 0.3798], ["Bi", "2i", 0.267, 0.5361, 0.8718], ["Bi", "2i", 0.4866, 0.0135, 0.7562], ["Ta", "1a", 0, 0, 0], ["Ta", "1b", 0, 0, 0.5], ["O", "2i", 0.0894, 0.9333, 0.7672], ["O", "2i", 0.1055, 0.6987, 0.1249], ["O", "2i", 0.1008, 0.6979, 0.5294], ["O", "2i", 0.2748, 0.0418, 0.4347], ["O", "2i", 0.2743, 0.0522, 0.0319], ["O", "2i", 0.4734, 0.3346, 0.1298], ["O", "2i", 0.4743, 0.3807, 0.689]], "relaxed_in": "r²SCAN", "starting_structure": "a guess, made by putting other elements into another crystal's structure, and relaxing or resizing it with learned potentials"}, "values": {"host_band_gap_eV": 3.73, "stable_charges": [2, 0, -1, -2], "transition_levels": [{"charges": "+2/0", "above_valence_band_eV": 2.27, "below_conduction_band_eV": 1.46}, {"charges": "0/-1", "above_valence_band_eV": 2.8, "below_conduction_band_eV": 0.92}, {"charges": "-1/-2", "above_valence_band_eV": 2.8, "below_conduction_band_eV": 0.92}], "formation_energy_with_fermi_level_at_valence_band_top_eV": {"+2": -3.09, "+1": -0.61, "0": 1.44, "-1": 4.24, "-2": 7.04}, "formation_energy_with_fermi_level_in_mid_gap_eV": 0.63, "growth_for_these_energies": {"favours_the_defect": "most", "chemical_potentials_from_elements_at_0_K_eV": {"O": -2.16}, "in_equilibrium_with": ["elemental Bi", "solid Bi₄Ta₂O₁₁ from the Materials Project"]}, "opposite_growth": {"chemical_potentials_from_elements_at_0_K_eV": {"O": -1.1}, "in_equilibrium_with": ["O₂ gas at 1000 K and 1 bar"], "adds_to_formation_energy_eV": 1.06}, "unpaired_electrons": {"+2": 0, "0": 0, "-1": 1, "-2": 0}, "capture_of_a_carrier": {"charge_before": 0, "captures": "hole", "zero_phonon_line_eV": 2.05, "relaxation_energy_eV": 1.29, "mean_phonon_energy_meV": 24, "huang_rhys_factor": 52.7, "classical_barrier_to_nonradiative_capture_eV": 0.11, "emission_peak_if_radiative_eV": 0.76, "emission_width_at_300_K_eV": 0.63}}, "ground_state": {"method": "r²SCAN", "program": "our DFT code", "energy_above_hull_meV_per_atom": 0, "magnetic_order": "none"}, "notes_on_the_results": {"notes": ["Aligned by the mean electrostatic potential, HSE06's valence-band top lies 0.49 eV below r²SCAN's, and its conduction-band bottom 0.25 eV above r²SCAN's, whose gap is 2.98 eV with the supercell's settings. These values leave out spin–orbit coupling, which narrows the ground state's gap by 0.37 eV. Unless it is said below, a deep level stays put while those edges move, so its depth changes by that edge's shift.", "The level (+2/0) takes more than one electron at once (negative U), and there the charge +1 lies 0.21 eV higher.", "At a charge of +2, its 4 nearest Bi (at first 2.17 to 2.59 Å away) move by 0.1 to 0.4 Å outwards. At a charge of 0, its 4 nearest Bi (at first 2.17 to 2.59 Å away) move by up to 0.1 Å outwards and 0.3 Å inwards. At a charge of −1, with one unpaired electron and 72% of the atoms' spin on two Bi, its 4 nearest Bi (at first 2.17 to 2.59 Å away) move by up to 0.4 Å inwards. At a charge of −2, its 4 nearest Bi (at first 2.17 to 2.59 Å away) move by up to 0.4 Å inwards.", "At a charge of 0 the defect can capture a hole from the valence-band top, which frees 2.05 eV. The atoms then move, by 10.5 amu^½ Å in mass-weighted distance, and give 1.29 eV to phonons, so the emission peaks at 0.76 eV. Of that relaxation, 0.32 eV is the correction for the cell's size, mostly for the ions' polarisation beyond it. The motion and its forces are only those within the cell. By the forces that set off that motion, the phonons' mean energy is 24 meV, and so the Huang–Rhys factor is 53. That makes the band 0.42 eV wide at half its height in the cold, and 0.63 eV at 300 K. The two states' parabolas cross 0.11 eV up, which is the classical barrier to capture without light. Any error in HSE06's gap passes into these energies. This capture is at the level (+1/0), 2.05 eV above the valence-band top and 1.67 eV below the conduction-band bottom. That isn't among the levels above, since the state at a charge of +1 misses being stable by 0.21 eV where it comes nearest. In that state, with one unpaired electron and 61% of the atoms' spin on one Bi, its 4 nearest Bi (at first 2.17 to 2.59 Å away) move by up to 0.3 Å outwards and 0.2 Å inwards. Stiff modes rule the phonons' mean energy, so the Huang–Rhys factor is a lower bound. The hole is taken from its band's edge, though by this method it first traps itself in this crystal, by 0.36 eV, which would lower the zero-phonon line by as much. In our tests in GaN, this method's emission peaks were 0.15 to 0.9 eV too low.", "It didn't settle on every site, so a lower one may have been missed.", "O₂ is taken as no richer than at 1000 K and 1 bar, and all else is at 0 K. With the Fermi level less than 1.55 eV above the valence-band top, or less than 0.20 eV below the conduction-band bottom, its energy is below zero, so it would form until it had pushed the Fermi level back.", "The charge −1 is stable by only 0.01 eV, which is within this method's error, so it may not be stable at all. In such a compound of Bi and Ta, HSE06's gap may be too wide as well as too narrow, and the levels' depths err with it. The edges' error also passes into the formation energies of charged states, and of those with a shallow or localised carrier.", "The remaining notes are on the crystal's structure and ground state.", "Learned potentials relaxed some other structures of this formula and put them higher, and DFT didn't calculate them, so one may still be lower.", "Without spin–orbit coupling, a wide gap in r²SCAN of an oxide of Bi is typically within about 10% of the measured edge of absorption."]}, "run_times": {"this_property": ["Our DFT code, r²SCAN single point (22 atoms, 36 k-points): 19 s on 4 vCPUs (AMD EPYC).", "Our DFT code, HSE06 single point with band energies (22 atoms, 18 k-points, bands at 5 k-points): 1.8 min on 16 vCPUs (AMD EPYC).", "Our DFT code, r²SCAN single point with band energies (22 atoms, 75 k-points, bands at 4 k-points): 15 s on 16 vCPUs (Intel Xeon).", "Our DFT code, r²SCAN DFPT Γ-point phonons, permittivity and Born charges with their ground state (22 atoms, 36 k-points, further k-points of its own for the field's response): 92 s on 16 vCPUs (AMD EPYC).", "Our DFT code, r²SCAN DFPT Γ-point phonons with their ground state (22 atoms, 120 k-points): 3.4 min on 16 vCPUs (AMD EPYC).", "pydefect, finite-size charge corrections, 17 runs: 2 to 4 s each on 4 vCPUs, summing to 42 s.", "Its runs, timed or not, include those on the perfect crystal, and any on an element, but not those behind its hull of competing phases."]}}